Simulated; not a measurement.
{"formula": "Sr3As4", "space_group": "Fdd2", "property": "point defect", "of": {"defect": "Ge on As's site", "site": ["As", "16b", 0.0859, 0.4978, 0.001]}, "method": {"name": "DD-RSH-CAM supercell at one k-point, with the atoms held where r²SCAN+rVV10 left them after a search in PBEsol, and corrected for its size", "program": "VASP 6.6.1, with our DFT code for the band gap and the permittivities, and pydefect 0.10.1 for the correction", "known_error": "Four deep acceptors' levels were 0.4 to 1.2 eV deeper than measured."}, "notes": ["Charges from +1 to −1 were calculated, in a supercell of 56 atoms whose images lie 12.0 Å apart. There, at one mean-value k-point, away from Γ, VASP relaxed twelve defect structures with PBEsol, and then, with r²SCAN+rVV10, the best at each charge that the defect held. A relaxation stops, often at its first step in the second functional, once it is predicted to gain under 4 meV more in the first or 8 meV in the second, and that gain is counted. One that runs out of steps may have up to 50 meV left. The size correction (after Kumagai and Oba) uses a static permittivity of 13.5 to 18.7 by axis. Of two sites it is on the one that is lowest at a charge of −1, by 0.64 eV in PBEsol. Its other charges were started only there, and on another site its levels may differ.", "VASP then ran DD-RSH-CAM on four of the defect's structures and on the perfect cell, with the atoms held. Those are the states that were stable in r²SCAN or might become so, and the hybrid hasn't tested any other charge. The valence-band top is the perfect cell's highest level, moved by r²SCAN's step from its k-point to the true top, and the gap of 1.2 eV is DD-RSH-CAM's by our DFT code. DD-RSH-CAM's share of exact exchange falls from 100% at short range to 10% at long range, which is the inverse of the crystal's electronic permittivity, and is half way between at 0.4 Å.", "Only the nearest neighbours are listed, so longer bonds may be left out."], "caution": "Some of these results are doubtful; see the notes after them.", "structure": {"cell": {"a": 14.845, "b": 17.854, "c": 5.975}, "sites": [["Sr", "8a", 0, 0, 0], ["Sr", "16b", 0.002, 0.1672, 0.4745], ["As", "16b", 0.0859, 0.3299, 0.4811], ["As", "16b", 0.0859, 0.4978, 0.001]], "relaxed_in": "r²SCAN+rVV10", "starting_structure": "a measured one from the Crystallography Open Database"}, "values": {"host_band_gap_eV": 1.2, "stable_charges": [1, 0, -1], "transition_levels": [{"charges": "+1/0", "above_valence_band_eV": 0.23, "below_conduction_band_eV": 0.97}, {"charges": "0/-1", "above_valence_band_eV": 0.67, "below_conduction_band_eV": 0.53}]}, "ground_state": {"method": "r²SCAN+rVV10", "program": "our DFT code", "energy_above_hull_meV_per_atom": 0, "magnetic_order": "none"}, "notes_on_the_results": {"notes": ["As the Fermi level rises through the gap, the defect's charge goes from +1 to 0, then −1. (+1/0) lies 0.23 eV above the valence-band top and 0.97 eV below the conduction-band bottom. (0/−1) lies 0.67 eV above the valence-band top and 0.53 eV below the conduction-band bottom.", "Counting from the valence-band top, the study from r²SCAN+rVV10's energies, in HSE06's gap of 1.1 eV, has (+1/0) unsettled at 0.11 eV; (0/−1) at 0.61 eV. That puts (0/−1) 0.54 eV below HSE06's conduction-band bottom. That study's energy at a charge of 0 isn't plain r²SCAN's, whose self-interaction tends to spread a carrier. The trapped hole's energy is taken from its orbital, as calculated in the same structure without that carrier.", "At a charge of −1, it has 2 As at 2.54 Å, where As had 2 As at 2.47 to 2.55 Å. At a charge of 0, with one unpaired electron and 47% of the atoms' spin on one Ge, it has 2 As at 2.43 to 2.57 Å, where As had 2 As at 2.47 to 2.55 Å. At a charge of +1, it has 2 As at 2.39 to 2.47 Å, where As had 2 As at 2.47 to 2.55 Å, and lies 0.3 Å off the site.", "With self-interaction taken out, the study in r²SCAN traps a hole 0.61 eV from the valence-band top, at a charge of 0. Methods can differ by half an eV or more on such a carrier, even on one structure.", "The remaining notes are on the crystal's structure and ground state.", "At its size, the gap in r²SCAN+rVV10 is typically 20 to 40% too narrow, by our tests, and can be under half the real one."]}, "run_times": {"this_property": ["Our DFT code, r²SCAN DFPT permittivity and Born charges with their ground state (14 atoms, 81 k-points, further k-points of its own for the field's response): 1.8 min on 16 vCPUs (AMD EPYC).", "Our DFT code, RPA@r²SCAN dielectric matrix at one q-point with its ground state (14 atoms, 3 k-points, 1,652 empty bands, 150 eV screening cutoff): 91 s on 16 vCPUs (AMD EPYC).", "Our DFT code, DD-RSH-CAM single point (14 atoms, 45 k-points): 3.3 min on 16 vCPUs (AMD EPYC).", "Our DFT code, DD-RSH-CAM's screened stand-in single point with band energies (14 atoms, 45 k-points, bands at 3 k-points): 5.5 min on 16 vCPUs (AMD EPYC).", "Our DFT code, r²SCAN single point, 2 runs (14 atoms): 14 s (24 k-points) and 41 s (160 k-points) on 4 vCPUs (AMD EPYC).", "Our DFT code, r²SCAN single point with band energies (14 atoms, 81 k-points, bands at 89 k-points): 86 s on 16 vCPUs (Intel Xeon).", "Our DFT code, r²SCAN single point with band energies, 2 runs (14 atoms): 36 s (75 k-points, bands at 4 k-points) and 38 s (81 k-points, bands at 18 k-points) on 4 vCPUs (AMD EPYC).", "Our DFT code, HSE06 single point with band energies (14 atoms, 45 k-points, bands at 3 k-points): 6.7 min on 16 vCPUs (Intel Xeon).", "Our DFT code, r²SCAN DFPT Γ-point phonons, permittivity and Born charges with their ground state (14 atoms, 81 k-points, further k-points of its own for the field's response): 3.0 min on 16 vCPUs (AMD EPYC).", "pydefect, finite-size charge corrections, 32 runs: 1 to 3 s each on 4 vCPUs, summing to 70 s.", "Its runs, timed or not, include those on the perfect crystal, and the semilocal search for the defect's structures."]}}